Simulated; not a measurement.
{"formula": "V2FePt", "space_group": "P4/mmm", "property": "magnetocrystalline anisotropy and orbital moments", "method": {"name": "r²SCAN with spin–orbit coupling, in the projected form, by second variation, summed by tetrahedra", "program": "dft", "known_error": "On 20 ferromagnetic metals in our tests, given their measured structures and orders, it had the measured easy direction for 16 and the anisotropy constant within a factor of two for 10, but another order can reverse its sign. r²SCAN has no unique form for spins that can tilt. On 60 random magnets with small cells, in the DFT code but with smearing, older PAW data and coarser k-meshes, the spin–orbit part in its multicollinear form, which we trust less, differed from the projected form's by a median of 21%, and had the other sign for 6. In the projected form, second variation came within 10% of self-consistent runs for 56 of the 58 of those that had both."}, "notes": ["In the calculated order, spins are opposed in all of the Fe–Fe pairs at 2.72 Å and in none at 3.85 Å. The real crystal's pattern can be another.", "With so heavy an element, second variation can be a third off a self-consistent result.", "The anisotropy is for 0 K, and includes the dipolar energy. We haven't tested the orbital moments against measurements.", "The remaining notes are on the crystal's structure and ground state.", "r²SCAN puts the magnetic metals Cr, Fe and Co too low in energy beside many of their compounds, so one that has been made can seem unstable, most of all where that element is among its competing phases.", "r²SCAN can give a metal moments that are too large, or that the real one lacks, and can choose the wrong order."], "structure": {"cell": {"a": 2.722, "c": 7.013}, "sites": [["V", "2g", 0, 0, 0.2235], ["Fe", "1c", 0.5, 0.5, 0], ["Pt", "1d", 0.5, 0.5, 0.5]], "relaxed_in": "r²SCAN", "starting_structure": "a calculated one from the Alexandria database"}, "values": {"anisotropy_constant_MJ_per_m3": 0.27, "anisotropy_energy_meV_per_magnetic_atom": 0.086, "easy_axis": "c", "direction_is_clear_of_the_k_point_error": true, "orbital_moments_μB": {"spins along c": {"Fe": 0.034}, "spins along a": {"Fe": 0.025}}}, "ground_state": {"method": "r²SCAN", "program": "dft", "energy_above_hull_meV_per_atom": 185, "magnetic_order": "antiferromagnetic"}, "notes_on_the_results": {"notes": ["Spin–orbit coupling is added to the collinear state by second variation. In r²SCAN the spin moments within atomic spheres are Fe ±1.63 μB.", "The easy axis is c. Spins at right angles to it, along a, cost 0.086 meV per magnetic atom more, so K = 0.266 MJ/m³, to within about 0.016 from the k-points and how they are summed.", "In meV per magnetic atom, the energy along a less that along c is made of +0.065 from spin–orbit coupling in second variation with smearing, +0.008 from removing the smearing and +0.013 from the dipolar fields between the atoms (without a sample's shape). Half the change in each element's spin–orbit energy is V −0.017, Fe −0.002, Pt +0.080. That splits what two elements cause together equally between them, and would add up to the first part if second order were exact.", "Orbital moments are means over a site's atoms, projected on orthogonalised (Löwdin) atomic orbitals, in second variation, and positive where parallel to the atom's spin.", "The dipolar part is summed over the spin density of the run without spin–orbit coupling. It leaves out each atom's field on itself, taking an atom to be all the points that lie nearest to it. With touching spheres as the atoms, it would be +0.011 meV per magnetic atom, in place of +0.013.", "In its projected form, r²SCAN sees the spin density only along the direction that is being tested, so a tilt of the spins away from that direction has no exchange field.", "The finest k-mesh has 4,096 points. The directions' energies are summed on it by tetrahedra, which have no smearing but converge more slowly with the k-mesh. The density, the spin and orbital moments and the elements' shares have a Gaussian smearing of 0.1 eV. The PAW data and the cutoff, of 627 eV, are the defaults of the DFT code."]}, "run_times": {"this_property": ["r²SCAN single point (8 atoms, 512 k-points, spin-polarised): 21 s on 4 vCPUs (Intel Xeon).", "NumPy and SciPy, dipolar sum over the spin density: 3 s on 4 vCPUs (Intel Xeon).", "r²SCAN single point with force-theorem magnetic anisotropy, continued from the converged state, 2 runs (8 atoms, 512 k-points, spin-polarised): 49 s and 2.7 min (4,096-point k-mesh for the non-self-consistent bands) on 4 vCPUs (Intel Xeon).", "Together these used 16 vCPU-minutes."]}}